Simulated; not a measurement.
{"formula": "MgZn2O3", "space_group": "P-3m1", "property": "electric field gradients and quadrupole couplings", "method": {"name": "r²SCAN", "program": "dft", "known_error": "In our tests on 74 crystals, 83 quadrupole couplings of various elements lay typically 10% from the measured ones, and within 25% four times in five, though small ones can be far off."}, "notes": ["The gradients are for atoms at rest. Vzz is the tensor's principal value of largest size. A coupling is the size of eQVzz/h, for the isotope's tabulated quadrupole moment Q (Stone, IAEA, INDC(NDS)-0833, 2021). A site's number counts its element's sites in the structure's order.", "The remaining notes are on the crystal's structure and ground state.", "The gap in r²SCAN is typically 20 to 30% too narrow, by our tests."], "caution": "The crystal's structure or ground state is in some doubt; see the notes after the results.", "structure": {"cell": {"a": 3.006, "c": 7.342}, "sites": [["Mg", "1a", 0, 0, 0], ["Zn", "2d", "1/3", "2/3", 0.3317], ["O", "1b", 0, 0, 0.5], ["O", "2d", "1/3", "2/3", 0.8386]], "relaxed_in": "r²SCAN", "starting_structure": "a calculated one from the Alexandria database"}, "values": {"sites": {"Mg": {"Vzz_1e21_V_per_m2": 0.22, "asymmetry": 0.0, "isotope": "25Mg", "quadrupole_coupling_size_MHz": 1.07, "highest_NQR_line_MHz": 0.32}, "Zn": {"Vzz_1e21_V_per_m2": -0.23, "asymmetry": 0.0, "Vzz_axis": "along c", "isotope": "67Zn", "quadrupole_coupling_size_MHz": 0.674, "highest_NQR_line_MHz": 0.202}, "O1": {"Vzz_1e21_V_per_m2": 0.167, "asymmetry": 0.0, "isotope": "17O", "quadrupole_coupling_size_MHz": 0.103, "highest_NQR_line_MHz": 0.031}, "O2": {"Vzz_1e21_V_per_m2": -0.091, "asymmetry": 0.0, "isotope": "17O", "quadrupole_coupling_size_MHz": 0.056, "highest_NQR_line_MHz": 0.017}}}, "ground_state": {"method": "r²SCAN", "program": "dft", "energy_above_hull_meV_per_atom": 68, "magnetic_order": "none"}, "notes_on_the_results": {"notes": ["The remaining notes are on the crystal's structure and ground state.", "Another structure of this formula, one from Alexandria in space group Cc, lies 21 meV per atom below the crystal."]}, "run_times": {"this_property": ["r²SCAN single point with electric field gradients (6 atoms, 576 k-points): 4 s on 4 vCPUs (AMD EPYC)."]}}